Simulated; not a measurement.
{"material": "amorphous SiO₂/largely crystalline HfO₂ with an oxide layer of 50% Al and 50% Ti, at 3.6×10¹⁴ cations/cm²", "family": "thinner and thicker dipole layers between amorphous silica and largely crystalline hafnia", "design": {"dopant": "Al", "codopant": "Ti", "share": 50, "cations": 4}, "added_cations_1e14_per_cm2": {"Al": 1.81, "Ti": 1.81}, "method": "Learned potentials made this structure. NEP89 quenched the two films, and PET-MAD relaxed them, and then, with every mass set to 25 u, melted the middle of the stack at 5000 K, held it at 3200 K for 4.5 ps, cooled it to 1400 K in 9 ps and then to 100 K, and relaxed it. r²SCAN at 500 eV (PAW, Γ point, dipole correction) then relaxed it for up to 12 steps, towards 0.12 eV/Å. Atoms tagged 0 stayed where the potentials put them, and those tagged 2 moved as one body. The undoped stacks' and crystalline oxides' values were calculated beforehand in the DFT code, with the same PAW files. A threshold shift is the vacuum step of a blank, which is the same stack with a layer of HfO₂, less this stack's. The blank's layer has as many cations as this one. What HSE06 adds to the blank is taken from a blank with eight. No cell was tested for whether bonds still join the silica to the hafnia.", "check_against_measurements": "At this dose the method failed its check. With La, Al and Y, mean shifts from the blank were 0.165 V off, where predicting no shift gives 0.166, though the three came out in the measured order. From the stack with no layer, which wasn't the check's zero, they were 0.05 V off. The measured values were interpolated or scaled from other doses, and the other elements and quantities are unchecked at this one. Measured with Al alone, in other stacks: +40 mV for each 10¹⁴/cm² (Suarez-Segovia et al., IEEE Electron Device Letters), and +0.12 V for 0.56 nm of its oxide (Zheng et al., IEEE Transactions on Electron Devices, 2022). Measured with Ti alone, in other stacks: about +0.25 V for 1 nm of its oxide (Maeng et al., Applied Physics Letters 96, 082905, 2010).", "limits": "There is no silicon channel, gate metal or fixed charge, and the layer was put at the interface by hand. The potentials have no explicit long-range electrostatics. PET-MAD's energies favour large dipoles more than r²SCAN's do, so it probably exaggerates differences between layers. The slab's free faces can set its gap. The melt's height is fixed by an assumed volume for each oxide, which the added thickness mostly repeats.", "note": "This is one small glass. Its step scatters from glass to glass by 0.6 to 1.2 V, depending on the layer, so only the mean of many is a prediction. A state's shares are as the DFT code divides it among the atoms, and another division would give other shares.", "zero_of_the_shifts": "The blank only adds HfO₂ to HfO₂, which should shift nothing, yet its vacuum step lies 0.21 ± 0.05 V from that of the stack with no layer, for an unknown cause. So the zero of these shifts is unsure by about that much, and those from the blank were mostly more negative than the measured ones.", "threshold_shift_of_all_cells_V": {"mean": 0.027, "standard_error": 0.071, "cells": 127, "mean_from_the_stack_with_no_layer": 0.244}, "r2SCAN": {"vacuum_step_hafnia_less_silica_eV": -1.597, "slab_gap_eV": 4.028, "highest_filled_state_shares": {"O": 0.95, "Si": 0.0, "Hf": 0.04, "Ti": 0.01, "Al": 0.0}, "lowest_empty_state_shares": {"O": 0.25, "Si": 0.0, "Hf": 0.14, "Ti": 0.6, "Al": 0.0}, "threshold_shift_V": 0.209, "largest_force_left_eV_per_angstrom": 0.102, "dopants": {"Al": {"effective_coordination_number": 4.23, "oxygen_bond_angstrom": 1.799, "share_of_its_oxygens_on_Si": 0.33, "share_of_its_oxygens_on_Hf": 0.56}, "Ti": {"effective_coordination_number": 3.81, "oxygen_bond_angstrom": 1.819, "share_of_its_oxygens_on_Si": 0.12, "share_of_its_oxygens_on_Hf": 0.75}}, "Si_O_Si_bridges": 44, "oxygens_on_one_Si": 8, "O_O_bonds": 0}, "structure_from_the_learned_potentials": {"cell_angstrom": [10.5, 10.5, 28.0], "elements": "O O Si O Si O O O O O Si Si O O O O O O O Si O O Si O O O O O Si O O O O Si O Si O Si O O Si O O O Si O O O Si O Si Si Si Si Si O O O O O O O O O Si Si Si Si O Si O Si O O O Hf O O O O O O O Hf Hf O O O O O Hf Hf O O O O O O Hf Hf O O Hf O Hf O O Hf Hf O Hf Hf O O Hf O Hf O O Hf O O O O O O Hf O Hf O O Hf O O O Hf O Hf Hf O O Hf Hf O Ti O O O Ti O Al O O Al O", "tags": "11101100100001111100010011001010101110101001101101000000001100000111111121221212111222211121221111211111122112211222122221212222112211121122211211111111111", "positions_angstrom": [[2.597, 3.56, 12.033], [10.294, 4.72, 9.818], [1.21, 0.677, 9.413], [2.556, 7.418, 8.893], [1.723, 2.209, 12.09], [8.205, 1.479, 13.359], [2.048, 0.667, 8.066], [3.734, 3.728, 6.132], [1.305, 9.652, 9.984], [0.396, 8.59, 7.848], [4.088, 7.032, 8.542], [5.14, 9.681, 7.013], [4.251, 5.845, 7.455], [5.811, 1.469, 14.507], [6.127, 0.066, 12.333], [8.43, 3.913, 12.472], [0.224, 7.31, 10.093], [1.073, 5.635, 11.941], [7.866, 5.01, 7.743], [4.957, 4.532, 6.817], [5.914, 10.472, 8.215], [8.277, 10.459, 9.333], [1.022, 4.642, 8.706], [4.654, 8.32, 7.753], [8.789, 1.942, 10.886], [6.722, 8.89, 10.477], [7.579, 8.41, 8.044], [7.849, 2.363, 8.483], [7.505, 1.909, 17.984], [9.134, 9.117, 5.971], [7.571, 0.431, 18.812], [1.551, 3.405, 7.794], [7.157, 4.188, 10.12], [1.189, 8.236, 9.196], [7.881, 8.827, 13.128], [10.332, 5.993, 10.932], [5.444, 7.894, 12.336], [7.139, 3.821, 8.563], [3.619, 5.972, 11.865], [9.204, 5.132, 5.6], [2.448, 5.014, 11.36], [6.347, 9.361, 5.938], [3.873, 10.435, 6.34], [2.314, 4.905, 9.721], [6.609, 9.03, 12.105], [7.524, 7.031, 5.857], [6.135, 5.429, 12.031], [1.744, 1.626, 10.588], [2.306, 0.413, 6.482], [2.355, 1.228, 13.157], [7.704, 5.474, 6.195], [7.001, 9.549, 9.038], [0.225, 5.644, 5.988], [2.143, 3.384, 6.252], [7.676, 8.526, 6.418], [5.615, 3.677, 8.034], [6.231, 4.824, 5.788], [2.024, 1.841, 5.749], [4.983, 6.737, 9.871], [10.326, 1.331, 8.893], [0.423, 7.21, 5.532], [0.58, 5.734, 7.582], [1.295, 9.807, 5.816], [1.266, 4.502, 5.423], [0.193, 8.676, 6.257], [5.08, 6.546, 11.504], [6.929, 4.083, 11.699], [8.808, 1.44, 9.372], [9.141, 6.224, 11.952], [9.105, 2.4, 12.371], [6.184, 2.723, 12.174], [6.553, 1.423, 13.112], [9.101, 6.864, 20.742], [7.312, 3.112, 18.995], [7.351, 9.617, 22.516], [5.604, 8.328, 22.136], [3.292, 1.434, 15.986], [2.106, 4.344, 20.552], [9.002, 4.721, 17.058], [3.855, 1.934, 22.574], [0.237, 9.696, 14.009], [3.464, 3.001, 18.31], [7.999, 6.994, 16.787], [9.108, 3.086, 22.14], [0.353, 0.5, 21.041], [5.609, 4.336, 20.555], [0.357, 1.934, 22.569], [5.179, 9.789, 16.412], [0.778, 1.544, 15.925], [2.106, 9.743, 16.804], [9.102, 8.329, 22.134], [1.862, 8.72, 18.461], [3.849, 9.618, 22.51], [7.353, 7.177, 22.562], [8.78, 1.917, 17.024], [0.179, 2.462, 12.614], [4.026, 5.514, 18.874], [10.241, 8.116, 18.395], [7.353, 5.745, 21.036], [10.362, 3.257, 16.361], [6.742, 8.535, 18.414], [5.945, 4.755, 17.061], [5.492, 10.091, 18.303], [5.912, 1.71, 17.542], [2.249, 1.399, 17.683], [3.85, 7.179, 22.562], [3.853, 4.374, 22.508], [2.138, 4.615, 18.356], [1.146, 6.221, 15.331], [0.349, 9.62, 22.506], [3.852, 5.747, 21.036], [3.636, 8.195, 15.93], [7.258, 5.904, 19.02], [7.357, 1.932, 22.577], [3.854, 0.5, 21.048], [0.355, 4.375, 22.503], [1.792, 0.245, 14.735], [5.607, 9.587, 20.557], [2.104, 6.867, 20.738], [5.608, 3.082, 22.142], [2.106, 1.614, 20.754], [3.654, 0.378, 18.902], [5.603, 6.861, 20.746], [3.566, 9.742, 14.546], [2.101, 9.59, 20.552], [9.106, 4.339, 20.552], [2.106, 3.086, 22.138], [5.606, 1.611, 20.76], [9.252, 9.829, 18.081], [0.542, 0.114, 18.707], [9.104, 1.615, 20.756], [7.355, 0.498, 21.049], [0.442, 5.621, 18.94], [9.046, 9.526, 16.164], [10.345, 4.562, 14.624], [2.102, 8.331, 22.131], [5.194, 7.044, 16.205], [5.394, 3.628, 18.554], [0.352, 5.749, 21.03], [7.358, 4.373, 22.51], [9.097, 9.59, 20.555], [9.104, 6.323, 18.377], [5.611, 6.918, 18.11], [0.354, 7.179, 22.558], [9.245, 8.84, 14.442], [9.919, 7.086, 14.546], [0.91, 2.933, 18.134], [2.67, 7.05, 14.566], [7.444, 5.434, 16.147], [1.606, 4.572, 16.411], [4.635, 0.533, 15.308], [1.931, 7.156, 17.064], [7.628, 5.378, 14.431], [9.171, 5.502, 13.587], [3.986, 8.309, 18.289]]}, "structure_after_r2SCAN": {"cell_angstrom": [10.5, 10.5, 28.0], "elements": "O O Si O Si O O O O O Si Si O O O O O O O Si O O Si O O O O O Si O O O O Si O Si O Si O O Si O O O Si O O O Si O Si Si Si Si Si O O O O O O O O O Si Si Si Si O Si O Si O O O Hf O O O O O O O Hf Hf O O O O O Hf Hf O O O O O O Hf Hf O O Hf O Hf O O Hf Hf O Hf Hf O O Hf O Hf O O Hf O O O O O O Hf O Hf O O Hf O O O Hf O Hf Hf O O Hf Hf O Ti O O O Ti O Al O O Al O", "tags": "11101100100001111100010011001010101110101001101101000000001100000111111121221212111222211121221111211111122112211222122221212222112211121122211211111111111", "positions_angstrom": [[2.456, 3.589, 12.088], [10.256, 4.711, 9.784], [1.192, 0.677, 9.405], [2.556, 7.418, 8.893], [1.584, 2.236, 12.073], [7.995, 1.519, 13.361], [2.048, 0.667, 8.066], [3.734, 3.728, 6.132], [1.304, 9.658, 9.985], [0.396, 8.59, 7.848], [4.088, 7.032, 8.542], [5.14, 9.681, 7.013], [4.251, 5.845, 7.455], [5.506, 1.414, 14.404], [5.976, 0.093, 12.224], [8.258, 3.914, 12.452], [0.203, 7.308, 10.076], [0.935, 5.64, 11.944], [7.866, 5.01, 7.743], [4.957, 4.532, 6.817], [5.914, 10.472, 8.215], [8.27, 10.437, 9.38], [1.022, 4.642, 8.706], [4.654, 8.32, 7.753], [8.681, 1.925, 10.893], [6.623, 8.864, 10.436], [7.579, 8.41, 8.044], [7.849, 2.363, 8.483], [7.037, 1.864, 17.857], [9.134, 9.117, 5.971], [7.088, 0.393, 18.693], [1.551, 3.405, 7.794], [7.109, 4.206, 10.109], [1.189, 8.236, 9.196], [7.661, 8.817, 13.067], [10.234, 5.993, 10.884], [5.266, 7.924, 12.298], [7.139, 3.821, 8.563], [3.482, 6.015, 11.877], [9.204, 5.132, 5.6], [2.327, 5.034, 11.392], [6.347, 9.361, 5.938], [3.873, 10.435, 6.34], [2.271, 4.905, 9.753], [6.423, 9.048, 12.035], [7.524, 7.031, 5.857], [5.984, 5.423, 11.997], [1.672, 1.676, 10.566], [2.306, 0.413, 6.482], [2.193, 1.224, 13.12], [7.704, 5.474, 6.195], [7.001, 9.549, 9.038], [0.225, 5.644, 5.988], [2.143, 3.384, 6.252], [7.676, 8.526, 6.418], [5.615, 3.677, 8.034], [6.231, 4.824, 5.788], [2.024, 1.841, 5.749], [4.939, 6.709, 9.874], [10.295, 1.311, 8.893], [0.423, 7.21, 5.532], [0.58, 5.734, 7.582], [1.295, 9.807, 5.816], [1.266, 4.502, 5.423], [0.193, 8.676, 6.257], [4.944, 6.551, 11.498], [6.777, 4.084, 11.66], [8.782, 1.427, 9.383], [8.992, 6.213, 11.85], [8.947, 2.407, 12.376], [6.009, 2.734, 12.121], [6.347, 1.43, 13.061], [8.608, 6.805, 20.617], [6.831, 3.061, 18.875], [6.859, 9.558, 22.391], [5.111, 8.269, 22.011], [2.92, 1.377, 15.9], [1.613, 4.285, 20.427], [8.529, 4.689, 16.908], [3.363, 1.875, 22.45], [-0.076, 9.681, 13.89], [3.005, 2.954, 18.205], [7.556, 6.972, 16.679], [8.615, 3.026, 22.015], [-0.14, 0.441, 20.916], [5.117, 4.277, 20.43], [-0.136, 1.875, 22.444], [4.801, 9.748, 16.291], [0.389, 1.537, 15.799], [1.662, 9.707, 16.663], [8.609, 8.27, 22.009], [1.389, 8.694, 18.32], [3.356, 9.559, 22.385], [6.86, 7.117, 22.438], [8.335, 1.862, 16.924], [0.029, 2.457, 12.601], [3.561, 5.471, 18.746], [9.767, 8.073, 18.282], [6.86, 5.686, 20.911], [9.923, 3.214, 16.257], [6.286, 8.5, 18.308], [5.489, 4.716, 16.916], [5.031, 10.052, 18.186], [5.446, 1.67, 17.403], [1.806, 1.37, 17.56], [3.358, 7.119, 22.437], [3.36, 4.314, 22.383], [1.672, 4.564, 18.254], [0.811, 6.15, 15.228], [-0.144, 9.56, 22.382], [3.359, 5.688, 20.911], [3.244, 8.172, 15.819], [6.782, 5.845, 18.894], [6.865, 1.873, 22.452], [3.361, 0.441, 20.923], [-0.138, 4.316, 22.378], [1.449, 0.248, 14.626], [5.114, 9.528, 20.432], [1.611, 6.808, 20.613], [5.115, 3.023, 22.018], [1.613, 1.555, 20.629], [3.166, 0.308, 18.779], [5.11, 6.801, 20.621], [3.198, 9.709, 14.446], [1.608, 9.531, 20.427], [8.613, 4.28, 20.428], [1.614, 3.027, 22.013], [5.114, 1.552, 20.636], [8.784, 9.788, 17.979], [0.078, 0.064, 18.577], [8.611, 1.556, 20.631], [6.862, 0.438, 20.924], [-0.033, 5.568, 18.813], [8.674, 9.5, 16.063], [9.974, 4.511, 14.536], [1.61, 8.271, 22.006], [4.806, 7.019, 16.087], [4.934, 3.597, 18.408], [-0.14, 5.69, 20.905], [6.865, 4.314, 22.386], [8.605, 9.531, 20.43], [8.635, 6.265, 18.246], [5.162, 6.878, 17.997], [-0.139, 7.12, 22.433], [8.968, 8.81, 14.376], [9.61, 7.05, 14.465], [0.439, 2.888, 18.03], [2.333, 6.988, 14.475], [6.984, 5.436, 15.988], [1.209, 4.493, 16.313], [4.28, 0.513, 15.193], [1.476, 7.122, 16.947], [7.302, 5.41, 14.292], [8.875, 5.506, 13.489], [3.538, 8.267, 18.136]]}, "run_times": ["melt and quench of 2 cells with the learned potential PET-MAD, 64 runs (155 atoms): 1,878 to 4,129 s each on 4 vCPUs (AMD EPYC, Intel Xeon).", "r²SCAN relaxation, 128 runs (155 atoms): 105 to 705 s each on 16 vCPUs (AMD EPYC, Intel Xeon).", "HSE06 single point, 4 runs (155 atoms): 358 to 824 s each on 16 vCPUs (AMD EPYC, Intel Xeon)."]}